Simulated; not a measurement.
{"formula": "Ba3Sr4Mg", "space_group": "P4/mmm", "property": "magnetic ground state among collinear orders", "method": {"name": "r²SCAN", "program": "dft", "known_error": "On metals with no moment on V to Ni or in an f shell in our tests, it told rightly whether a magnet has a net moment or is an antiferromagnet in 4 of 7, gave moments to 7 of 18 that have no magnetic order, and made weak magnets' moments several times too large. Its competing phases and elements may have used any of our builds. Put on one zero, their energies agreed within 0.13 meV per atom in nine of ten, but about one magnetic run in fifty ended in another state."}, "notes": ["The moments are spins alone, and a site's is that within a sphere whose radius is about 0.4 of its atom's shortest bond.", "A label such as Ba1 counts that element's sites, in the structure's order.", "The polarisation is averaged over about 0.1 eV."], "caution": "Some of these results are doubtful; see the notes after them.", "structure": {"cell": {"a": 4.245, "c": 24.704}, "sites": [["Ba", "1a", 0, 0, 0], ["Ba", "2g", 0, 0, 0.2771], ["Sr", "2h", 0.5, 0.5, 0.1367], ["Sr", "2h", 0.5, 0.5, 0.4158], ["Mg", "1b", 0, 0, 0.5]], "relaxed_in": "r²SCAN", "starting_structure": "a calculated one from the Alexandria database"}, "values": {"magnetic_order": "ferrimagnetic", "kind_of_order_is_decided_in_this_method": false, "net_moment_μB_per_formula_unit": 0.16, "magnetisation_T": 0.004, "site_moments_μB": {"Ba1": 0.08, "Ba2": 0.03, "Mg": -0.08}, "spin_polarisation_at_fermi_level_percent": 17, "list_of_orders": [{"order": "weak moments", "energy_meV_per_magnetic_atom": 0}, {"order": "no moments", "energy_meV_per_magnetic_atom": 113}]}, "ground_state": {"method": "r²SCAN", "program": "dft", "energy_above_hull_meV_per_atom": 23}, "notes_on_the_results": {"notes": ["A rougher run with slight opposed spins ended close enough in energy to parallel spins that those may not be the lowest, so the kind of order isn't decided.", "By their coarse meshes of k-points, the list's energies can be several meV off.", "Spins are parallel out to 12.01 Å, and opposed in all of the Ba1–Mg pairs at 12.35 Å and in none of the Ba1–Ba1 pairs at 12.74 Å. DFT often gives a metal weak moments that the real one lacks, so this one's may not be real.", "This is the lowest state found from seven collinear starts. The list's distances and energies, per magnetic atom, are from rougher runs with fewer k-points, on the structure relaxed from parallel spins. With the two compared states relaxed and with the full k-points, the best other state whose large spins aren't parallel, which has no moments, lies 101 meV per magnetic atom higher. One rougher run, whose opposed spins are slight within the atomic spheres, ended 34 meV per magnetic atom above parallel spins, and isn't counted among the other states. So parallel spins may lead by less or not at all. The atoms that count as magnetic here are 1/3 of the Ba and all of the Mg."]}}